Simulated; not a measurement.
{"material": "amorphous Al₅₀Nb₃₅Ti₁₅ oxide", "nominal_atomic_percent": {"Al": 17.09, "Nb": 11.97, "O": 65.81, "Ti": 5.13}, "how_its_cells_were_made": "The learned potential PET-MAD-S 1.6 cooled 6 melts of about 100 atoms (starting temperature 3300 to 3900 K) at 73 to 86 K/ps, with its pressure corrected to DFT's, to 45% of their starting temperature, and then to 300 K in a few ps. VASP, in r²SCAN+rVV10 without spin, then relaxed each glass's atoms and volume at 0 K. Springs kept the hot anions from pairing. So fast a quench leaves more disorder than a real glass has, and the composition may really crystallise or unmix.", "cell": "Number 2 of 6. One cell's values scatter about the glass's.", "atoms_in_the_cell": {"Al": 16, "Nb": 12, "O": 64, "Ti": 5}, "structure": {"method": "A learned potential's quench, last relaxed in r²SCAN+rVV10 by our DFT code.", "cubic_cell_side_angstrom": 10.585, "positions_angstrom": {"Al": [[9.56, 8.18, 2.86], [0.03, 0.77, 9.01], [8.0, 6.1, 1.13], [5.59, 5.52, 0.21], [8.59, 9.91, 4.88], [3.06, 3.54, 0.54], [0.53, 10.31, 2.86], [9.75, 2.2, 3.98], [9.34, 1.25, 0.98], [7.56, 3.97, 2.6], [1.06, 5.34, 7.42], [6.01, 0.24, 4.69], [0.52, 9.17, 10.51], [0.26, 8.71, 7.24], [3.49, 5.62, 2.66], [7.09, 4.9, 7.69]], "Nb": [[7.79, 8.57, 10.23], [3.51, 0.87, 2.78], [2.92, 7.46, 8.78], [6.57, 7.32, 3.38], [2.75, 2.09, 8.11], [4.46, 6.62, 5.66], [10.39, 4.18, 10.25], [5.38, 0.41, 9.72], [7.82, 1.49, 6.99], [2.91, 9.73, 5.99], [4.29, 8.22, 1.23], [5.22, 3.37, 5.23]], "O": [[1.16, 9.36, 5.87], [5.51, 8.79, 2.76], [3.06, 7.25, 2.15], [7.12, 10.09, 5.99], [0.3, 8.96, 1.73], [1.43, 4.16, 0.51], [7.24, 8.85, 8.43], [2.57, 5.52, 8.53], [10.21, 1.23, 2.55], [8.19, 7.87, 1.68], [9.41, 2.62, 10.47], [6.97, 4.59, 0.97], [8.94, 1.25, 5.28], [7.87, 6.41, 7.32], [9.57, 8.37, 9.98], [2.07, 4.84, 3.46], [6.45, 0.98, 8.32], [2.14, 8.37, 10.24], [3.21, 7.84, 5.23], [1.86, 3.6, 7.05], [2.97, 2.16, 1.62], [3.59, 2.67, 4.44], [5.37, 1.16, 3.14], [9.18, 0.94, 8.06], [6.27, 3.67, 3.79], [5.65, 1.49, 0.55], [8.1, 8.16, 4.18], [4.86, 6.03, 3.79], [3.41, 8.99, 7.68], [2.6, 0.94, 6.65], [5.81, 4.85, 9.02], [9.57, 5.44, 0.73], [3.57, 4.89, 5.79], [7.9, 2.21, 2.04], [6.15, 1.78, 5.65], [3.58, 3.39, 9.45], [2.02, 0.15, 3.67], [7.43, 10.56, 3.55], [10.33, 6.65, 3.31], [0.65, 5.26, 5.64], [5.7, 9.29, 10.5], [4.13, 4.75, 1.22], [4.28, 6.96, 10.15], [1.11, 2.13, 8.99], [6.13, 7.55, 5.43], [10.37, 4.83, 8.52], [5.71, 6.83, 1.51], [1.13, 7.21, 7.7], [7.28, 6.77, 10.17], [4.46, 6.66, 7.57], [0.02, 0.32, 0.11], [3.63, 10.06, 1.52], [7.65, 5.79, 2.97], [9.25, 3.85, 3.49], [3.62, 0.68, 9.2], [9.25, 8.79, 6.5], [0.63, 9.76, 8.58], [4.32, 10.31, 4.82], [4.39, 2.94, 7.21], [0.72, 2.75, 4.58], [10.01, 9.55, 3.93], [5.86, 4.84, 6.39], [7.82, 3.3, 7.36], [8.0, 10.53, 0.68]], "Ti": [[0.17, 5.1, 3.88], [7.58, 8.09, 6.79], [2.11, 3.65, 5.17], [4.24, 4.63, 8.0], [6.85, 0.78, 1.98]]}}, "density": {"method": "The volume that VASP's r²SCAN+rVV10 gave after the learned potential's quench.", "known_error": "It was 4% from the measured density (root mean square) in 45 oxide glasses and dense films.", "g_per_cm3": 3.93}, "thermal_conductivity": {"method": "Calculated by the harmonic theory of Allen and Feldman, in r²SCAN+rVV10 without spin, by our plane-wave PAW DFT code. That relaxed the cell's atoms again at its volume, to 0.003 eV/Å, and found its force constants by perturbation theory, at 500 eV and Γ. They were interpolated to 4×4×4 wavevectors, with the long-ranged forces of the Born charges. A mode's diffusivity sums its couplings to the others by the heat flux, and we gave that sum's delta function a Gaussian's standard deviation of 1.3 meV, which is four spacings of the lower half of the modes. The modes have Bose–Einstein statistics, and the structure is frozen at every temperature. Anharmonicity, the long free paths of sound waves, any electrons' heat and a film's interfaces are left out.", "known_error": "It usually reads low, and it failed its check on films. For about 55 bulk oxide glasses at room temperature, it gave a median 0.8 of the measured value, and 0.65 to 1.1 for eight in ten. About a quarter of those were measured as diffusivities, which we multiplied by our own heat capacities. For 19 oxide and nitride films the median was 0.8 too, but that range was 0.5 to 1.6, and it predicted the changes between one laboratory's films no better than assuming none. In–Zn and In–Ga–Zn oxides read 0.45 to 0.75, and no oxide of Hf or Zr could be checked. Other temperatures are nearly unchecked, and the cold values can be much lower still, as Si₃N₄'s was at 100 K.", "at_300_k_w_per_m_k": 1.02, "along_x_y_and_z_at_300_k_w_per_m_k": [1.02, 1.06, 0.991], "by_temperature_w_per_m_k": {"100 K": 0.46, "150 K": 0.672, "200 K": 0.827, "250 K": 0.939, "300 K": 1.02, "400 K": 1.13, "500 K": 1.19, "600 K": 1.23}}, "dielectric_response": {"method": "Perturbation theory in r²SCAN+rVV10 by our DFT code, on a shifted 2×2×2 mesh, with the ions' part from the harmonic modes at Γ. One soft mode can dominate that part in a cell.", "known_error": "These weren't themselves checked against measurements. In 356 oxide cells both constants were a median 2% above those of a method in VASP, whose static constant erred by about 25% against measured oxides. That one was 1.6 to 1.8 times too high for five of nine films with much La or Zr, and only 0.4 to 0.6 of the four highest measured constants, those of Nb₂O₅, SrTa₂O₆, LaLuO₃ and a bismuth borate.", "electronic_dielectric_constant": 3.9, "static_dielectric_constant": 14.4, "mean_born_charges_e": {"Al": 3.25, "Nb": 5.5, "O": -2.18, "Ti": 4.38}}, "run_times": ["r²SCAN+rVV10 relaxation, perturbation theory with a field and Allen–Feldman sums in our DFT code (97 atoms): 434 s on 16 vCPUs (AMD EPYC)."]}